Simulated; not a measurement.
{"material": "amorphous Si₆₅H₃₅ at 2.146 g/cm³", "nominal_atomic_percent": {"H": 35.0, "Si": 65.0}, "how_its_cells_were_made": "Learned potentials (NEPs) cooled 6 melts of about 132 atoms (starting temperature 1800 to 2300 K) at 4.6 to 65 K/ps, at the stated density. Of several coolings of each, the amorphous one of lowest energy was annealed by the learned potential PET-MAD. The amorphous ones were 6 from NEP89. VASP, in r²SCAN+rVV10 without spin, then relaxed each glass's atoms at 0 K. Springs hindered gas molecules from forming while it was hot. The density is an input. So fast a quench leaves far more dangling bonds than a real film has, and the composition may really crystallise or unmix.", "cell": "Number 6 of 6. One cell's values scatter about the glass's.", "atoms_in_the_cell": {"H": 46, "Si": 86}, "structure": {"method": "A learned potential's quench, last relaxed in r²SCAN+rVV10 by our DFT code.", "cubic_cell_side_angstrom": 12.396, "positions_angstrom": {"H": [[9.95, 3.63, 8.13], [6.39, 9.01, 12.21], [6.28, 6.88, 10.03], [9.26, 11.44, 8.1], [11.2, 8.57, 11.22], [6.15, 1.69, 5.81], [7.9, 6.23, 10.99], [8.62, 8.07, 10.74], [8.08, 8.14, 7.3], [2.29, 11.6, 10.76], [5.43, 0.14, 3.93], [4.63, 10.73, 11.67], [5.75, 6.13, 11.93], [7.8, 6.83, 2.05], [9.27, 8.89, 0.65], [8.62, 11.12, 0.39], [5.57, 3.65, 2.12], [9.58, 6.59, 7.64], [5.09, 0.83, 1.01], [6.74, 11.48, 0.04], [2.98, 3.02, 8.98], [10.61, 3.72, 5.81], [6.65, 5.02, 3.15], [6.86, 1.81, 0.34], [3.31, 9.72, 11.22], [3.94, 11.06, 9.59], [7.74, 6.19, 8.82], [11.55, 6.38, 6.33], [9.86, 1.07, 7.09], [4.65, 5.32, 6.67], [1.37, 11.92, 7.36], [3.69, 1.67, 4.63], [8.26, 4.73, 1.55], [10.39, 5.18, 3.79], [11.21, 7.12, 0.1], [5.95, 2.53, 3.62], [2.81, 9.59, 1.3], [4.5, 8.15, 10.84], [6.53, 3.79, 11.91], [6.77, 5.78, 6.73], [11.04, 7.6, 4.32], [3.19, 3.48, 6.21], [6.74, 10.8, 3.04], [8.21, 4.04, 10.0], [7.02, 0.52, 2.82], [1.62, 11.31, 0.69]], "Si": [[5.25, 8.98, 8.1], [3.81, 0.26, 1.53], [5.22, 4.02, 8.91], [11.91, 11.3, 9.32], [12.28, 4.79, 8.17], [0.06, 2.98, 9.6], [7.09, 9.36, 2.89], [10.96, 8.04, 2.91], [4.42, 4.55, 1.85], [5.87, 11.41, 11.24], [7.66, 1.53, 8.72], [4.99, 6.55, 0.75], [4.01, 7.75, 4.64], [9.64, 10.94, 5.03], [2.14, 1.53, 0.35], [2.02, 3.35, 2.36], [0.65, 3.94, 4.18], [6.69, 10.33, 9.38], [7.47, 6.23, 3.38], [12.21, 0.92, 12.3], [1.37, 10.2, 8.23], [8.66, 9.39, 10.05], [11.39, 2.86, 2.91], [0.2, 1.36, 5.72], [11.61, 6.45, 1.38], [1.96, 7.4, 5.93], [8.85, 5.1, 10.83], [5.38, 3.25, 11.13], [1.3, 8.17, 9.39], [10.69, 9.23, 6.29], [5.05, 1.02, 10.55], [8.35, 1.85, 0.39], [10.95, 5.74, 9.91], [3.4, 3.5, 12.36], [5.25, 11.57, 5.04], [10.42, 0.59, 5.79], [11.72, 0.61, 2.17], [9.53, 2.05, 4.11], [8.44, 0.78, 2.48], [10.16, 6.95, 6.31], [9.25, 5.58, 4.66], [1.01, 0.37, 3.75], [3.01, 1.49, 3.32], [9.3, 11.12, 11.47], [3.59, 5.55, 3.82], [5.74, 8.76, 1.14], [0.81, 10.07, 0.44], [3.47, 5.51, 9.29], [0.54, 9.22, 2.56], [9.95, 11.45, 2.73], [1.73, 6.3, 8.0], [6.35, 7.87, 4.55], [10.42, 9.63, 8.58], [1.34, 7.11, 2.01], [4.23, 0.18, 6.9], [1.99, 1.91, 9.09], [1.46, 10.53, 4.27], [11.45, 8.0, 9.86], [0.67, 9.4, 6.14], [5.35, 1.69, 8.38], [7.11, 5.11, 8.02], [9.28, 9.33, 2.08], [1.37, 6.09, 4.05], [3.73, 9.99, 4.06], [8.58, 3.36, 7.64], [7.81, 11.79, 7.94], [6.96, 8.77, 6.55], [2.21, 5.15, 11.29], [7.39, 10.94, 5.84], [8.91, 0.93, 10.69], [12.38, 4.47, 11.34], [2.79, 6.93, 0.23], [9.04, 4.06, 0.48], [8.34, 3.57, 5.37], [1.99, 0.85, 7.05], [3.67, 10.68, 8.18], [4.04, 10.28, 1.77], [6.14, 2.96, 5.03], [2.8, 0.59, 10.76], [2.18, 8.79, 11.44], [4.31, 4.3, 5.65], [11.63, 11.12, 11.62], [4.92, 7.33, 9.68], [12.05, 3.59, 6.18], [11.19, 1.13, 10.1], [11.27, 4.19, 1.02]]}}, "density": {"method": "It's an input.", "g_per_cm3": 2.15}, "pressure": {"method": "The static pressure at that density, in r²SCAN+rVV10 by our DFT code.", "known_error": "It was within 1.5 GPa of VASP's in 19 films. It depends on the quench, and isn't a prediction of a deposited film's stress.", "gpa": 4.6}, "thermal_conductivity": {"method": "Calculated by the harmonic theory of Allen and Feldman, in r²SCAN+rVV10 without spin, by our plane-wave PAW DFT code. That relaxed the cell's atoms again at its volume, to 0.003 eV/Å, and found its force constants by perturbation theory, at 500 eV and the k-point (¼, ¼, ¼). They were interpolated to 4×4×4 wavevectors, with the long-ranged forces of the Born charges. A mode's diffusivity sums its couplings to the others by the heat flux, and we gave that sum's delta function a Gaussian's standard deviation of 1.1 meV, which is four spacings of the lower half of the modes. The modes have Bose–Einstein statistics, and the structure is frozen at every temperature. Anharmonicity, the long free paths of sound waves, any electrons' heat and a film's interfaces are left out.", "known_error": "It failed its check, and can read far too low. For 17 films of silicon nitride, silicon and carbon at room temperature, it gave a median 0.7 of the measured value, and 0.4 to 1.0 for eight in ten. It told them apart no better than one constant does. Hydrogenated silicon came out at a third of the measured value, and a bulk diamond-like carbon at under a tenth. Three carbon films read 0.8 to 1.5 at room temperature, and 0.4 to 0.9 at 100 K.", "cautions": ["Some of these results are doubtful; see the notes after them."], "at_300_k_w_per_m_k": 0.561, "along_x_y_and_z_at_300_k_w_per_m_k": [0.507, 0.604, 0.573], "by_temperature_w_per_m_k": {"100 K": 0.344, "150 K": 0.438, "200 K": 0.497, "250 K": 0.536, "300 K": 0.561, "400 K": 0.591, "500 K": 0.608, "600 K": 0.617}, "notes_on_the_results": {"cautions": ["In this cell, halving or doubling the Gaussian changes the value at 100 K by 12%."]}}, "dielectric_response": {"method": "Perturbation theory in r²SCAN+rVV10 by our DFT code, on a shifted 2×2×2 mesh, with the ions' part from the harmonic modes at Γ. One soft mode can dominate that part in a cell.", "known_error": "These weren't checked against measurements, and defect levels in a quenched cell's gap can inflate them. In 16 cells the electronic constant was a median 7% above that of a method in VASP, and the static one 11%.", "electronic_dielectric_constant": 12.2, "static_dielectric_constant": 14.0, "mean_born_charges_e": {"H": -0.64, "Si": 0.34}}, "run_times": ["r²SCAN+rVV10 relaxation, perturbation theory with a field and Allen–Feldman sums in our DFT code (132 atoms): 1,775 s on 16 vCPUs (AMD EPYC)."]}